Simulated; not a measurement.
{"formula": "Nb2IrSi2", "space_group": "C2/m", "property": "plasma frequency and Fermi velocity", "method": {"name": "r²SCAN", "program": "The DFT code and BoltzTraP2 26.3.1", "known_error": "In our tests on 28 metals, its plasma frequencies missed the measured ones by 13% in the median and were mostly too high, most of all in the magnets Fe and FeSn, at 1.7 and 2.6 times the measured."}, "notes": ["BoltzTraP2 interpolated the bands from 1014 irreducible k-points. The sums over the Fermi surface are at 300 K, without spin–orbit coupling. The plasma frequency is Drude's, unscreened. All electrons are taken to have one mean free path λ, which isn't calculated. Correlations that make electrons heavier are left out."], "values": {"plasma_frequency_eV": 2.45, "rms_fermi_velocity_1e5_m_per_s": 3.18, "resistivity_times_mean_free_path_1e-16_ohm_m2": 28.7, "lowest_plasma_frequency_eV": 2.24, "highest_plasma_frequency_eV": 2.64, "resistivity_times_mean_free_path_along_best_axis_1e-16_ohm_m2": 24.7, "resistivity_times_mean_free_path_along_worst_axis_1e-16_ohm_m2": 33.5}, "structure": {"cell": {"a": 10.043, "b": 3.79, "c": 9.169, "beta": 119}, "sites": [["Nb", "4i", 0.021, 0, 0.1834], ["Nb", "4i", 0.188, 0, 0.5992], ["Ir", "4i", 0.2865, 0, 0.1365], ["Si", "4i", 0.3664, 0, 0.9303], ["Si", "4i", 0.4733, 0, 0.614]], "relaxed_in": "r²SCAN", "starting_structure": "a calculated one from the Alexandria database"}, "ground_state": {"method": "r²SCAN", "program": "dft", "energy_above_hull_meV_per_atom": 88, "magnetic_order": "none"}, "notes_on_the_results": {"notes": ["The plasma frequency is 2.64 eV at 2° from c, 2.45 at 2° from the normal to the bc plane and 2.24 along b, with a root mean square of 2.45. On their own k-mesh, these sums have 0.35 states per eV and atom at the Fermi level.", "The resistivity times λ is 24.7 × 10⁻¹⁶ Ω m² at 7° from c, 29.2 at 7° from the normal to the bc plane and 33.5 along b, with a harmonic mean of 28.7."]}, "run_times": {"this_property": ["r²SCAN single point with band energies, 5 runs (10 atoms, 300 k-points): from 7 s (bands at 134 k-points) to 25 s (bands at 1,014 k-points) on 16 vCPUs (AMD EPYC), summing to 72 s.", "BoltzTraP2, band interpolation and Boltzmann transport, 3 runs (10 atoms, 5 bands): from 3 s (134 irreducible k-points) to 7 s (1,014 irreducible k-points) on 4 vCPUs (AMD EPYC), summing to 14 s.", "Together these used 20 vCPU-minutes."]}}